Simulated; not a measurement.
{"formula": "In2O3", "space_group": "Ia-3", "property": "point defect", "of": {"defect": "Fe on In's site", "site": ["In", "8a", 0, 0, 0]}, "method": {"name": "HSE06 supercell at one k-point, with the atoms relaxed from where r²SCAN left them after a search in PBEsol, and corrected for its size, with r²SCAN's changes of energy in a larger supercell of 160 atoms", "program": "VASP 6.6.1, with our DFT code for the band gap and the permittivities, and pydefect 0.10.1 for the correction", "known_error": "Twelve levels of V to Ni in five semiconductors, none an oxide or halide, lay 0.2 eV too near the valence band on average and up to 0.75; those tests had no larger supercell and no relaxation in the hybrid. This method failed a later check on 3d metals on a host atom's site, though it would have passed without the cases in Ge. It missed 10 of 29 measured levels, and we allowed at most a fifth. With each missed one put at a band edge, it was off by 22% of the gap on average, and a guess of mid-gap by 22%. That leaves out 16 more, which it hadn't settled or hadn't been run for. Of the 14 in hosts other than Ge it missed 1, and was off by 9%, against that guess's 22%."}, "notes": ["VASP then relaxed the perfect cell and eight of the defect's structures in HSE06, on the same lattice. The perfect cell's atoms hardly moved. The valence-band top is the perfect cell's highest level, moved by r²SCAN's step from its k-point to the true top, and the gap of 2.6 eV is HSE06's by our DFT code.", "Only the nearest neighbours are listed, so longer bonds may be left out. An element's sites are numbered in the order in which the structure lists them.", "The remaining notes are on the crystal's structure and ground state.", "The gap of an oxide of Zn, Cd, In or tetravalent Sn in r²SCAN is often half the real one."], "caution": "Some of these results are doubtful; see the notes after them.", "structure": {"cell": {"a": 10.158}, "sites": [["In", "8a", 0, 0, 0], ["In", "24d", 0.2839, 0, 0.25], ["O", "48e", 0.0954, 0.1402, 0.6321]], "relaxed_in": "r²SCAN", "starting_structure": "a measured one from the Crystallography Open Database"}, "values": {"host_band_gap_eV": 2.6, "stable_charges": [2, 1, 0], "further_charges_may_be_stable": true, "transition_levels": [{"charges": "+2/+1", "above_valence_band_eV": 0.3, "below_conduction_band_eV": 2.3}, {"charges": "+1/0", "above_valence_band_eV": 0.57, "below_conduction_band_eV": 2.02}], "capture_of_a_carrier": {"charge_before": 1, "captures": "electron", "zero_phonon_line_eV": 2.02, "relaxation_energy_eV": 0.99, "mean_phonon_energy_meV": 68, "huang_rhys_factor": 14.5, "classical_barrier_to_nonradiative_capture_eV": 0.27, "emission_peak_if_radiative_eV": 1.03, "emission_width_at_300_K_eV": 0.66}}, "ground_state": {"method": "r²SCAN", "program": "our DFT code", "energy_above_hull_meV_per_atom": 0, "magnetic_order": "none"}, "notes_on_the_results": {"notes": ["Charges from +3 to −3 were calculated, in a supercell of 80 atoms whose images lie 10.2 Å apart. There, at one mean-value k-point, away from Γ, VASP relaxed 89 defect structures with PBEsol, and then, with r²SCAN, the best at each charge that the defect held. A relaxation stops, often at its first step in the second functional, once it is predicted to gain under 4 meV more in the first or 8 meV in the second, and that gain is counted. One that runs out of steps may have up to 50 meV left. The size correction (after Kumagai and Oba) uses a static permittivity of 10.5. Each of two sites of In had its own search through the charges. The numbers here are for the site In1, on which the defect costs least in r²SCAN, to within 0.05 eV, at a charge of 0.", "With r²SCAN, VASP also relaxed the states that are stable or nearly so in a larger supercell, of 160 atoms whose images lie 14.4 Å apart, and corrected them likewise. That changed their energies by −0.10 eV at +2, −0.04 eV at +1 and 0.00 eV at 0. HSE06 wasn't run in that cell, and its energies at those charges are given the same changes.", "As the Fermi level rises through the gap, the defect's charge goes from +2 to +1, then 0. (+2/+1) lies 0.30 eV above the valence-band top and 2.30 eV below the conduction-band bottom. (+1/0) lies 0.57 eV above the valence-band top and 2.02 eV below the conduction-band bottom. No negative state was found to be stable in the gap.", "Counting from the valence-band top, the study from r²SCAN's energies, in the same gap, has (+2/+1) at 1.04 eV; (+1/0) at 1.30 eV.", "At a charge of 0, with five unpaired electrons and 88% of the atoms' spin on one Fe, it has 6 O at 2.07 Å, where In had 6 O at 2.18 Å. At a charge of +1, with four unpaired electrons and 91% of the atoms' spin on one Fe, it has 6 O at 1.88 to 2.07 Å, where In had 6 O at 2.18 Å. At a charge of +2, with three unpaired electrons and 87% of the atoms' spin on one Fe, it has 6 O at 1.92 Å, where In had 6 O at 2.18 Å.", "In HSE06 some of the charge is in a band at a charge of −3, so that state is left out.", "At a charge of −1 and +3 the run of a structure that isn't among the stable ones in r²SCAN didn't finish soundly, and is left out.", "The defect's own relaxation in HSE06 gained 0.28 eV at +3, 0.01 eV at +2, 0.01 eV at +1 and 0.00 eV at 0.", "At a charge of +1 the defect can capture an electron from the conduction-band bottom, which frees 2.02 eV. The atoms then move, by 1.9 amu^½ Å in mass-weighted distance, and give 0.99 eV to phonons, so the emission peaks at 1.03 eV. Of that relaxation, 0.25 eV is the correction for the cell's size, mostly for the ions' polarisation beyond it. The motion and its forces are only those within the cell. By the forces that set off that motion, the phonons' mean energy is 68 meV, and so the Huang–Rhys factor is 15. That makes the band 0.61 eV wide at half its height in the cold, and 0.66 eV at 300 K. The two states' parabolas cross 0.27 eV up, which is the classical barrier to capture without light. Any error in HSE06's gap passes into these energies. Stiff modes rule the phonons' mean energy, so the Huang–Rhys factor is a lower bound. This isn't the light of a transition within Fe's own d or f shells, which wasn't calculated. In our one test, HSE06 put the emission of C in GaN 0.6 eV too low.", "Where Fe has a partly filled d or f shell, its levels are less sure, since its starting structures and spins come from semilocal functionals, and a hybrid too can misplace such a shell. That near the valence-band top, and at so high a charge, (+2/+1) may not lie in the gap at all, given the error of the correction for the cell's size.", "The levels on the other site are only for information, and are from r²SCAN's energies in the first supercell, counted from HSE06's valence-band top. On In2 it costs 0.05 eV less in mid-gap, and has (+2/+1) at 0.77 eV; (+1/0) at 1.32 eV, though that isn't settled. On In2 the levels aren't settled, since at a charge of −1 a run didn't finish or didn't settle. So a lower state on another site may have been missed.", "HSE06 often makes so wide a gap too narrow, by a few tenths of an eV or, in the widest, by over 2 eV, so levels may lie further from one edge or both than is given, and one just inside the true gap may be missed.", "The functionals r²SCAN and HSE06 agree that this defect can turn positive (a donor level), and that it is stable at a charge of +2, +1 and 0. A level counts here however deep it is, and needn't dope the crystal. Further charges may be stable in HSE06. Of the levels that can be compared, (+2/+1) differs most: r²SCAN and HSE06 put it 40% and 12% of the way up their gaps, and differ by 28% of the gap. These results aren't independent: the hybrid starts from r²SCAN's structures and spins and tries no other charge, and r²SCAN takes HSE06's band edges. The defect wasn't calculated in DD-RSH-CAM.", "Across a series of dopants on In's site in this crystal, r²SCAN and HSE06 mostly agree on the trend of the levels that both give as values. Among 13 dopants, 40 pairs of those levels have the same charges and lie at least 5% of the gap apart in some functional, and both put 38 of these pairs in the same order. That leaves out any level that one of them doesn't settle, on which they may agree less. On whether a dopant can turn positive, negative, both or neither anywhere in the gap, they agree for 12 of the 14 whose stable charges both give. DD-RSH-CAM has too few of those levels to be compared."]}, "run_times": {"this_property": ["Our DFT code, r²SCAN single point (40 atoms, 3×3×3 k-mesh): 7 s on 4 vCPUs (AMD EPYC).", "Our DFT code, HSE06 single point with band energies (40 atoms, 3×3×3 k-mesh, bands at 4 k-points): 1.7 min on 32 vCPUs (AMD EPYC).", "Our DFT code, r²SCAN single point with band energies (40 atoms, 32 k-points, bands at 4 k-points): 18 s on 4 vCPUs (AMD EPYC).", "Our DFT code, r²SCAN DFPT Γ-point phonons, permittivity and Born charges with their ground state (40 atoms, 3×3×3 k-mesh, further k-points of its own for the field's response): 2.6 min on 16 vCPUs (AMD EPYC).", "pydefect, finite-size charge corrections, 104 runs: 2 to 4 s each on 4 vCPUs, summing to 5.2 min.", "Its runs, timed or not, include those on the perfect crystal, and the semilocal search for the defect's structures."]}}